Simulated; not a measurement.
{"formula": "BaPd(SO4)2", "space_group": "C2/m", "property": "electric field gradients and quadrupole couplings", "method": {"name": "r²SCAN", "program": "dft", "known_error": "In our tests on 74 crystals, 83 quadrupole couplings of various elements lay typically 10% from the measured ones, and within 25% four times in five, though small ones can be far off."}, "notes": ["The gradients are for atoms at rest. Vzz is the tensor's principal value of largest size. A coupling is the size of eQVzz/h, for the isotope's tabulated quadrupole moment Q (Stone, IAEA, INDC(NDS)-0833, 2021). A site's number counts its element's sites in the structure's order.", "The remaining notes are on the crystal's structure and ground state.", "In our tests on compounds of Rh, Ir, Pd, Pt or Au with oxygen or a halogen, the gap in r²SCAN was typically 30 to 50% narrower than HSE06's, which may itself be too wide."], "values": {"sites": {"Ba": {"Vzz_1e21_V_per_m2": -8.2, "asymmetry": 0.13, "isotope": "137Ba", "quadrupole_coupling_size_MHz": 46.8, "highest_NQR_line_MHz": 23.5}, "Pd": {"Vzz_1e21_V_per_m2": null}, "S": {"Vzz_1e21_V_per_m2": -2.73, "asymmetry": 0.56, "isotope": "33S", "quadrupole_coupling_size_MHz": 4.59, "highest_NQR_line_MHz": 2.41}, "O1": {"Vzz_1e21_V_per_m2": 12.4, "asymmetry": 0.06, "Vzz_axis": "towards a neighbouring S", "isotope": "17O", "quadrupole_coupling_size_MHz": 7.7, "highest_NQR_line_MHz": 2.31}, "O2": {"Vzz_1e21_V_per_m2": 12.8, "asymmetry": 0.02, "Vzz_axis": "towards a neighbouring S", "isotope": "17O", "quadrupole_coupling_size_MHz": 7.93, "highest_NQR_line_MHz": 2.38}, "O3": {"Vzz_1e21_V_per_m2": 14.3, "asymmetry": 0.54, "Vzz_axis": "towards a neighbouring S", "isotope": "17O", "quadrupole_coupling_size_MHz": 8.82, "highest_NQR_line_MHz": 2.52}}}, "structure": {"cell": {"a": 10.408, "b": 5.069, "c": 8.14, "beta": 118.7}, "sites": [["Ba", "2a", 0, 0, 0], ["Pd", "2c", 0, 0, 0.5], ["S", "4i", 0.406, 0, 0.232], ["O", "4i", 0.285, 0, 0.2724], ["O", "4i", 0.3637, 0, 0.0317], ["O", "8j", 0.0027, 0.2606, 0.314]], "relaxed_in": "r²SCAN", "starting_structure": "a calculated one from the Alexandria database"}, "ground_state": {"method": "r²SCAN", "program": "dft", "energy_above_hull_meV_per_atom": 25, "magnetic_order": "none"}, "notes_on_the_results": {"notes": ["In 10²¹ V/m², Vzz comes out as −27.3 (asymmetry 0.10) at Pd. That isn't given as a value, since it's what is left of large parts that cancel, on which our codes have disagreed.", "By Löwdin's projections, O1's p orbital along the axis of Vzz holds 1.45 electrons, and the two across it 1.76 each on average; O2's p orbital along the axis of Vzz holds 1.44 electrons, and the two across it 1.76 each on average; O3's p orbital along the axis of Vzz holds 1.43 electrons, and the two across it 1.77 each on average. These counts move charge from anions to cations, so they compare only between sites with like neighbours, and to about 0.03 electron. In our tests such counts followed large changes of a gradient, but not always those of about 10%."]}, "run_times": {"this_property": ["r²SCAN single point with electric field gradients (12 atoms, 200 k-points): 13 s on 4 vCPUs (AMD EPYC).", "r²SCAN single point (12 atoms, 200 k-points): 15 s on 4 vCPUs (AMD EPYC).", "Together these used 1.9 vCPU-minutes."]}}